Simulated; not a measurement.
{"formula": "CrB4", "space_group": "Pnnm", "property": "dilute substitutional solute", "of": {"solute": "Al"}, "method": {"name": "r²SCAN supercell, relaxed in a fixed cell and corrected for its strain", "program": "dft", "known_error": "In pure non-magnetic metals, plain r²SCAN missed 22 measured heats of solution by 0.13 eV on average and up to 0.5, 32 changes of volume by 0.6 Å³ and up to 3.8, with transition metals' the worst, and 18 bindings with a vacancy by 0.07 eV and up to 0.2, and all three heats at saturation were 0.3 to 0.7 eV too high; no compound was checked."}, "notes": ["One atom of Al took the place of one of Cr or B in a supercell of 80 atoms that repeats every 9.2 Å, and the atoms were relaxed in the fixed cell. Each of three unlike sites was calculated.", "An element's sites are numbered in the order in which the structure lists them."], "structure": {"cell": {"a": 4.705, "b": 5.445, "c": 2.846}, "sites": [["Cr", "2a", 0, 0, 0], ["B", "4g", 0.1632, 0.3684, 0], ["B", "4g", 0.2257, 0.6804, 0]], "relaxed_in": "r²SCAN", "starting_structure": "a calculated one from the Materials Project"}, "values": {"replaces": "Cr", "heat_of_solution_from_its_element_eV": 1.98, "chemical_potential_of_the_replaced_atom_for_that_heat_from_its_element_eV": -1.36, "heat_of_solution_at_saturation_eV": 2.23, "change_of_volume_Å3_per_solute_atom": 3.1}, "ground_state": {"method": "r²SCAN", "program": "dft", "energy_above_hull_meV_per_atom": 0, "magnetic_order": "none"}, "notes_on_the_results": {"notes": ["Its heat of solution on Cr is 1.98 eV, counted from fcc Al (space group Fm-3m). That is for the growth of the host that favours the solute most, with a chemical potential, counted from the element at 0 K, of −1.36 eV for Cr, in equilibrium with elemental B. The heat would be 2.74 eV on B1 and 2.92 eV on B2, in the growth that favours each. So those differences needn't be site preferences. The Al prefers the site of Cr to that of B1 by 0.91 eV where the host is grown poorest in Cr, and the site of Cr to that of B1 by 0.15 eV where it is poorest in B. At saturation the heat on Cr is 2.23 eV, with chemical potentials, counted from the elements at 0 K, of −0.15 eV for Al and −1.25 eV for Cr, in equilibrium with solid Al₃B₂₈ (structure by analogy) and solid Al₂₃B₅₀ from the Materials Project. That heat depends on how stable solid Al₃B₂₈ really is, for which only a predicted structure was used. The higher the heat at saturation, the less dissolves.", "With the Al on Cr, relaxing moves the nearest atoms: 12 B by 0.03 Å outwards on average. The Al stays on the site, and as nearest neighbours has 12 B at 2.06 to 2.28 Å. By the cell's stress and the host's bulk modulus, each atom of Al would swell the crystal by 3.1 Å³, or 43% of a mean atom's volume. For the fixed cell's strain, 0.01 eV has been taken off its energy there. This state has no moments, and no run started with one on the solute.", "On B1 the Al would change the volume by +9.7 Å³, and has 5 B at 1.94 to 2.13 Å and 1 Cr at 2.23 Å. On B2 it would change the volume by +10.2 Å³, and has 4 B at 1.93 to 2.10 Å and 1 Cr at 2.16 Å.", "No site between the atoms was calculated. Each cell was relaxed again after the Al had been pushed 0.3 Å off its place, so that no symmetry could hold it. That gained no more than 0.02 eV. A lower form may still have been missed. Zero-point motion and the entropy of vibrations are left out."]}, "run_times": {"this_property": ["Choice of a supercell: 1 s on 16 vCPUs (Intel Xeon).", "r²SCAN single point, 9 runs: from 7 s (10 atoms, 2,048 k-points) to 2.9 min (80 atoms, 256 k-points) on 16 vCPUs (AMD EPYC), summing to 10 min.", "r²SCAN relaxation in a fixed cell, 9 runs (80 atoms, 3×3×3 k-mesh): from 22 s (5 steps) to 85 s (7 steps) on 16 vCPUs (AMD EPYC), summing to 6.8 min.", "Together these used 4.6 vCPU-hours.", "Its runs, timed or not, include those on the perfect crystal, but not any shared ones behind its elements' energies and its competing phases."]}}